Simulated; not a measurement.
{"formula": "ZnGa2TeS3", "space_group": "P1", "property": "surface energy and band edges", "of": {"face": "(1 1 -1)", "terminations": ["Te, with ZnGaS at 0.22 Å beneath it as cut", "GaS, with S at 0.09 Å beneath it as cut"]}, "method": {"name": "r²SCAN on a slab", "program": "dft"}, "notes": ["The cut breaks 4.7 Ga–S (2.29 to 2.32 Å) and 2.3 Zn–S (2.37 Å) bonds per nm², for the two new faces together.", "The slab's two sides differ, so its energy and stress are their means, and any pair of numbers is in the order of the terminations.", "The slab is bare and stoichiometric. A learned potential (PET-OMat) chose its cut.", "The values leave out spin–orbit coupling.", "The remaining notes are on the crystal's structure and ground state.", "The gap in r²SCAN is typically 20 to 30% too narrow, by our tests."], "caution": "Some of these results are doubtful; see the notes after them.", "values": {"mean_surface_energy_J_per_m2": null, "ionisation_energy_eV": null, "electron_affinity_eV": null}, "structure": {"cell": {"a": 5.481, "b": 5.557, "c": 6.489, "alpha": 112.6, "beta": 112.85, "gamma": 92.03}, "sites": [["Zn", "1a", 0, 0, 0], ["Ga", "1a", 0.5234, 0.4839, 0.0059], ["Ga", "1a", 0.7853, 0.2654, 0.5238], ["Te", "1a", 0.3832, 0.8587, 0.2974], ["S", "1a", 0.1449, 0.1357, 0.7565], ["S", "1a", 0.6459, 0.6112, 0.7554], ["S", "1a", 0.8855, 0.3678, 0.2513]], "relaxed_in": "r²SCAN", "starting_structure": "a calculated one from the Open Quantum Materials Database", "slab": {"atoms": 42, "thickness_A": 23.0, "surface_cell": {"a": 6.67, "b": 6.73, "gamma": 107.3}}}, "ground_state": {"method": "r²SCAN", "program": "dft", "energy_above_hull_meV_per_atom": 31, "magnetic_order": "none"}, "notes_on_the_results": {"notes": ["As cut, the slab has an electric field inside, from a polar cut or from charge that passes between its sides, and it wasn't relaxed. Another termination of this face needn't have one. Such a field tilts a slab's levels, and makes its energy depend on its thickness. So its figures are unreliable, and none is given as a value."], "on_the_method": {"known_error": "None applies, since it gives no value."}}, "run_times": {"this_property": ["The learned potential PET-OMat, first guess at the structure, which DFT may not use (7 atoms): 10 s on 4 vCPUs (AMD EPYC).", "The learned potential PET-OMat, screening and relaxations of candidate slabs, 6 runs (at most 128 atoms): from 46 s (1 face) to 4.4 min (14 faces) on 16 vCPUs, summing to 9.2 min.", "r²SCAN single point, 27 runs: from 11 s (42 atoms, 6 k-points, cell with vacuum) to 5.3 min (42 atoms, 81 k-points, cell with vacuum) on 16 vCPUs, summing to 39 min.", "r²SCAN single point, 6 runs: from 12 s (7 atoms, 60 k-points) to 25 s (14 atoms, 40 k-points) on 4 vCPUs (Intel Xeon), summing to 92 s.", "r²SCAN relaxation in a fixed cell, 2 runs (6 k-points, cell with vacuum, 6 steps): 47 s (42 atoms) and 89 s (56 atoms) on 16 vCPUs (Intel Xeon).", "r²SCAN single point with band energies (56 atoms, 8 k-points, bands at 22 k-points, cell with vacuum): 2.1 min on 16 vCPUs (Intel Xeon).", "r²SCAN single point with band energies, 2 runs (7 atoms, bands at 1 k-point): 11 s (48 k-points) and 13 s (64 k-points) on 4 vCPUs (Intel Xeon).", "HSE06 single point with band energies (7 atoms, 64 k-points, bands at 2 k-points): 24 s on 16 vCPUs (AMD EPYC).", "HSE06 single point (42 atoms, 6 k-points, cell with vacuum): 92 s on 16 vCPUs (AMD EPYC).", "Together these used 15 vCPU-hours.", "These runs were for 9 cuts of its faces together."]}}